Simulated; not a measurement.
{"series": "Dopants on 3.12% of the N sites of cubic BN (2.7×10²¹ cm⁻³)", "what_changes": "the dopant", "about": "These values are gathered from the members' own records, and the series may have further members that aren't given here. A pair of members is compared in the methods that have both. The methods disagree on it if two put it in opposite orders, each by more than any stated margin, and it's otherwise too close to tell if one is within that margin. Signs are counted likewise. A percentage is null where the mean size is within the margin. Agreement between methods doesn't show that they're right.", "quantities": [{"quantity": "free electrons for each dopant, with holes negative", "methods_and_checks": ["Plane-wave PAW calculations in VASP 6.6.1 (our patched build) of ordered supercells with the undoped lattice, on r²SCAN's structures (with rVV10 in a layered host), with no spin–orbit coupling. Our own script unfolds their bands onto the host's."], "members": [{"member": "C", "note": "Another site or form lies close, and the other methods might prefer it. In HSE06 it mixes so much with the band that its mass is rough.", "HSE06": -1.0, "r²SCAN": -1.0, "TASK": -1.0, "LAK": -1.0}, {"member": "O", "note": "In HSE06, r²SCAN, TASK and LAK it mixes so much with the band that its mass is rough.", "HSE06": 1.0, "r²SCAN": 1.0, "TASK": 1.0, "LAK": 1.0}, {"member": "Si", "note": "It lowers its site's symmetry to the point group 3m. Another site or form lies close, and the other methods might prefer it. In HSE06, r²SCAN, TASK and LAK it has a moment. In HSE06, r²SCAN, TASK and LAK other states lie between the host's edges, so the cell's own gap is narrower.", "HSE06": 0.0, "r²SCAN": 0.0, "TASK": 0.0, "LAK": 0.0}, {"member": "S", "HSE06": 1.0, "r²SCAN": 1.0, "TASK": 1.0, "LAK": 1.0}, {"member": "Ge", "note": "It lowers its site's symmetry to the point group 3m. Another site or form lies close, and the other methods might prefer it. In HSE06, r²SCAN, TASK and LAK it has a moment. In HSE06, r²SCAN, TASK and LAK other states lie between the host's edges, so the cell's own gap is narrower.", "HSE06": 0.0, "r²SCAN": 0.0, "TASK": 0.0, "LAK": 0.0}, {"member": "Se", "note": "In HSE06, r²SCAN, TASK and LAK its effect on the Fermi level is uncertain.", "HSE06": 1.0, "r²SCAN": 1.0, "TASK": 1.0, "LAK": 1.0}], "agreement": {"margin": 0.15, "all methods": {"on_each_member's_sign": {"agree": 4, "disagree": 0, "too_close_to_tell": 2}, "on_each_pair's_order": {"agree": 11, "disagree": 0, "too_close_to_tell": 4}}, "r²SCAN against HSE06": {"on_each_member's_sign": {"agree": 4, "disagree": 0, "too_close_to_tell": 2}, "on_each_pair's_order": {"agree": 11, "disagree": 0, "too_close_to_tell": 4}, "mean_difference": 0.0, "mean_absolute_difference_as_percent_of_the_mean_size": 0.0, "mean_absolute_difference_in_changes_between_members_as_percent_of_their_mean_size": 0.0}, "TASK against HSE06": {"on_each_member's_sign": {"agree": 4, "disagree": 0, "too_close_to_tell": 2}, "on_each_pair's_order": {"agree": 11, "disagree": 0, "too_close_to_tell": 4}, "mean_difference": 0.0, "mean_absolute_difference_as_percent_of_the_mean_size": 0.0, "mean_absolute_difference_in_changes_between_members_as_percent_of_their_mean_size": 0.0}, "LAK against HSE06": {"on_each_member's_sign": {"agree": 4, "disagree": 0, "too_close_to_tell": 2}, "on_each_pair's_order": {"agree": 11, "disagree": 0, "too_close_to_tell": 4}, "mean_difference": 0.0, "mean_absolute_difference_as_percent_of_the_mean_size": 0.0, "mean_absolute_difference_in_changes_between_members_as_percent_of_their_mean_size": 0.0}}}, {"quantity": "the gap between the cell's own filled and empty bands, at the undoped lattice, in eV", "methods_and_checks": ["Plane-wave PAW calculations in VASP 6.6.1 (our patched build) of ordered supercells with the undoped lattice, on r²SCAN's structures (with rVV10 in a layered host), with no spin–orbit coupling. Our own script unfolds their bands onto the host's. It's over the k-points that were run, and counts the dopant's own bands. It's negative where they overlap, and isn't given where the carriers are clearly free or a band is partly filled."], "members": [{"member": "C", "note": "Another site or form lies close, and the other methods might prefer it. In HSE06 it mixes so much with the band that its mass is rough."}, {"member": "O", "note": "In HSE06, r²SCAN, TASK and LAK it mixes so much with the band that its mass is rough."}, {"member": "Si", "note": "It lowers its site's symmetry to the point group 3m. Another site or form lies close, and the other methods might prefer it. In HSE06, r²SCAN, TASK and LAK it has a moment. In HSE06, r²SCAN, TASK and LAK other states lie between the host's edges, so the cell's own gap is narrower.", "HSE06": 1.259, "r²SCAN": 0.444, "TASK": 0.436, "LAK": 0.461}, {"member": "Ge", "note": "It lowers its site's symmetry to the point group 3m. Another site or form lies close, and the other methods might prefer it. In HSE06, r²SCAN, TASK and LAK it has a moment. In HSE06, r²SCAN, TASK and LAK other states lie between the host's edges, so the cell's own gap is narrower.", "HSE06": 1.198, "r²SCAN": 0.408, "TASK": 0.448, "LAK": 0.599}, {"member": "Se", "note": "In HSE06, r²SCAN, TASK and LAK its effect on the Fermi level is uncertain."}], "agreement": {"margin": 0.01, "all methods": {"on_each_member's_sign": {"agree": 2, "disagree": 0}, "on_each_pair's_order": {"agree": 0, "disagree": 1}}, "r²SCAN against HSE06": {"on_each_member's_sign": {"agree": 2, "disagree": 0}, "on_each_pair's_order": {"agree": 1, "disagree": 0}, "mean_difference": -0.802, "mean_absolute_difference_as_percent_of_the_mean_size": 65.3, "mean_absolute_difference_in_changes_between_members_as_percent_of_their_mean_size": 41.0}, "TASK against HSE06": {"on_each_member's_sign": {"agree": 2, "disagree": 0}, "on_each_pair's_order": {"agree": 0, "disagree": 1}, "mean_difference": -0.786, "mean_absolute_difference_as_percent_of_the_mean_size": 64.0, "mean_absolute_difference_in_changes_between_members_as_percent_of_their_mean_size": 119.7}, "LAK against HSE06": {"on_each_member's_sign": {"agree": 2, "disagree": 0}, "on_each_pair's_order": {"agree": 0, "disagree": 1}, "mean_difference": -0.698, "mean_absolute_difference_as_percent_of_the_mean_size": 56.9, "mean_absolute_difference_in_changes_between_members_as_percent_of_their_mean_size": 326.2}}}, {"quantity": "the change in the gap between the host's band edges, at the undoped lattice, in eV", "methods_and_checks": ["Plane-wave PAW calculations in VASP 6.6.1 (our patched build) of ordered supercells with the undoped lattice, on r²SCAN's structures (with rVV10 in a layered host), with no spin–orbit coupling. Our own script unfolds their bands onto the host's. None of these functionals has the carriers' dynamical screening, which narrows a real doped crystal's gap, and only the hybrid has part of their exchange. The gap's narrowing by carriers missed our check: for Si in β-Ga₂O₃ and Zn in GaAs, HSE06 gave only about 12% of that inferred from measurements, and the meta-GGAs about 5%. For 11 isovalent dopants in tetrahedral hosts and In₂O₃, HSE06's change of gap, with the lattice free, always had the measured sign, and a median error of 0.02 eV, or 18% (15 to 34% in the meta-GGAs). It missed our check on the differences between one host's dopants. The array's shape matters. For 147 dopants in two shapes of cell, scaled to one concentration, r²SCAN's change of gap differed by a median of 0.012 eV (28% of it), and for one in ten by over 0.04 eV, or more than its own size. The edges are the host's own, at Γ and at X, and each is the mean of any states that the dopant splits, at one k-point of the cell. Its own states, a split-off one or another valley may lie further into the gap."], "members": [{"member": "C", "note": "Another site or form lies close, and the other methods might prefer it. In HSE06 it mixes so much with the band that its mass is rough.", "HSE06": -0.342, "r²SCAN": -0.243, "TASK": -0.264, "LAK": -0.255}, {"member": "O", "note": "In HSE06, r²SCAN, TASK and LAK it mixes so much with the band that its mass is rough.", "HSE06": -0.093, "r²SCAN": -0.013, "TASK": -0.027, "LAK": -0.04}, {"member": "Si", "note": "It lowers its site's symmetry to the point group 3m. Another site or form lies close, and the other methods might prefer it. In HSE06, r²SCAN, TASK and LAK it has a moment. In HSE06, r²SCAN, TASK and LAK other states lie between the host's edges, so the cell's own gap is narrower.", "HSE06": 0.418, "r²SCAN": 0.414, "TASK": 0.409, "LAK": 0.394}, {"member": "S", "HSE06": -0.356, "r²SCAN": -0.258, "TASK": -0.322, "LAK": -0.303}, {"member": "Ge", "note": "It lowers its site's symmetry to the point group 3m. Another site or form lies close, and the other methods might prefer it. In HSE06, r²SCAN, TASK and LAK it has a moment. In HSE06, r²SCAN, TASK and LAK other states lie between the host's edges, so the cell's own gap is narrower.", "HSE06": 0.433, "r²SCAN": 0.432, "TASK": 0.433, "LAK": 0.412}, {"member": "Se", "note": "In HSE06, r²SCAN, TASK and LAK its effect on the Fermi level is uncertain.", "HSE06": -0.492, "r²SCAN": -0.377, "TASK": -0.444, "LAK": -0.432}], "agreement": {"margin": 0.01, "all methods": {"on_each_member's_sign": {"agree": 6, "disagree": 0}, "on_each_pair's_order": {"agree": 15, "disagree": 0}}, "r²SCAN against HSE06": {"on_each_member's_sign": {"agree": 6, "disagree": 0}, "on_each_pair's_order": {"agree": 15, "disagree": 0}, "mean_difference": 0.0645, "mean_absolute_difference_as_percent_of_the_mean_size": 18.6, "mean_absolute_difference_in_changes_between_members_as_percent_of_their_mean_size": 12.7}, "TASK against HSE06": {"on_each_member's_sign": {"agree": 6, "disagree": 0}, "on_each_pair's_order": {"agree": 15, "disagree": 0}, "mean_difference": 0.0362, "mean_absolute_difference_as_percent_of_the_mean_size": 11.0, "mean_absolute_difference_in_changes_between_members_as_percent_of_their_mean_size": 9.0}, "LAK against HSE06": {"on_each_member's_sign": {"agree": 6, "disagree": 0}, "on_each_pair's_order": {"agree": 15, "disagree": 0}, "mean_difference": 0.0347, "mean_absolute_difference_as_percent_of_the_mean_size": 14.0, "mean_absolute_difference_in_changes_between_members_as_percent_of_their_mean_size": 11.1}}}, {"quantity": "the change in the gap once the lattice is free, in eV", "methods_and_checks": ["Plane-wave PAW calculations in VASP 6.6.1 (our patched build) of ordered supercells with the undoped lattice, on r²SCAN's structures (with rVV10 in a layered host), with no spin–orbit coupling. Our own script unfolds their bands onto the host's. None of these functionals has the carriers' dynamical screening, which narrows a real doped crystal's gap, and only the hybrid has part of their exchange. The gap's narrowing by carriers missed our check: for Si in β-Ga₂O₃ and Zn in GaAs, HSE06 gave only about 12% of that inferred from measurements, and the meta-GGAs about 5%. For 11 isovalent dopants in tetrahedral hosts and In₂O₃, HSE06's change of gap, with the lattice free, always had the measured sign, and a median error of 0.02 eV, or 18% (15 to 34% in the meta-GGAs). It missed our check on the differences between one host's dopants. The array's shape matters. For 147 dopants in two shapes of cell, scaled to one concentration, r²SCAN's change of gap differed by a median of 0.012 eV (28% of it), and for one in ten by over 0.04 eV, or more than its own size. The edges are the host's own, at Γ and at X, and each is the mean of any states that the dopant splits, at one k-point of the cell. Its own states, a split-off one or another valley may lie further into the gap. To that is added the undoped host's change of gap, in r²SCAN, under the strain that would free the doped cell."], "members": [{"member": "C", "note": "Another site or form lies close, and the other methods might prefer it. In HSE06 it mixes so much with the band that its mass is rough.", "HSE06": -0.349, "r²SCAN": -0.249, "TASK": -0.27, "LAK": -0.261}, {"member": "O", "note": "In HSE06, r²SCAN, TASK and LAK it mixes so much with the band that its mass is rough.", "HSE06": -0.097, "r²SCAN": -0.017, "TASK": -0.031, "LAK": -0.044}, {"member": "Si", "note": "It lowers its site's symmetry to the point group 3m. Another site or form lies close, and the other methods might prefer it. In HSE06, r²SCAN, TASK and LAK it has a moment. In HSE06, r²SCAN, TASK and LAK other states lie between the host's edges, so the cell's own gap is narrower.", "HSE06": 0.374, "r²SCAN": 0.371, "TASK": 0.365, "LAK": 0.35}, {"member": "S", "HSE06": -0.391, "r²SCAN": -0.292, "TASK": -0.356, "LAK": -0.338}, {"member": "Ge", "note": "It lowers its site's symmetry to the point group 3m. Another site or form lies close, and the other methods might prefer it. In HSE06, r²SCAN, TASK and LAK it has a moment. In HSE06, r²SCAN, TASK and LAK other states lie between the host's edges, so the cell's own gap is narrower.", "HSE06": 0.385, "r²SCAN": 0.384, "TASK": 0.385, "LAK": 0.364}, {"member": "Se", "note": "In HSE06, r²SCAN, TASK and LAK its effect on the Fermi level is uncertain.", "HSE06": -0.539, "r²SCAN": -0.425, "TASK": -0.492, "LAK": -0.48}], "agreement": {"margin": 0.01, "all methods": {"on_each_member's_sign": {"agree": 6, "disagree": 0}, "on_each_pair's_order": {"agree": 15, "disagree": 0}}, "r²SCAN against HSE06": {"on_each_member's_sign": {"agree": 6, "disagree": 0}, "on_each_pair's_order": {"agree": 15, "disagree": 0}, "mean_difference": 0.0648, "mean_absolute_difference_as_percent_of_the_mean_size": 18.6, "mean_absolute_difference_in_changes_between_members_as_percent_of_their_mean_size": 12.7}, "TASK against HSE06": {"on_each_member's_sign": {"agree": 6, "disagree": 0}, "on_each_pair's_order": {"agree": 15, "disagree": 0}, "mean_difference": 0.0363, "mean_absolute_difference_as_percent_of_the_mean_size": 11.1, "mean_absolute_difference_in_changes_between_members_as_percent_of_their_mean_size": 9.1}, "LAK against HSE06": {"on_each_member's_sign": {"agree": 6, "disagree": 0}, "on_each_pair's_order": {"agree": 15, "disagree": 0}, "mean_difference": 0.0347, "mean_absolute_difference_as_percent_of_the_mean_size": 14.0, "mean_absolute_difference_in_changes_between_members_as_percent_of_their_mean_size": 11.2}}}, {"quantity": "the lattice's mean linear strain over the dopants' density, in Å³", "methods_and_checks": ["r²SCAN in VASP 6.6.1 (our patched build): the stress of an ordered supercell, relaxed at the undoped lattice, over the host's stiffness. Against measured lattices, for 17 dopants in Si, Ge, diamond, GaAs, GaSb and two oxides, the median error in the strain over the dopants' density was 0.25 Å³, or 9%, with every sign right, which passed our check. In those oxides, Nb's in SrTiO₃ was 1% too large, and Sn's in In₂O₃ 37% too small. It has no layered host."], "members": [{"member": "C", "note": "Another site or form lies close, and the other methods might prefer it. In HSE06 it mixes so much with the band that its mass is rough.", "r²SCAN": 0.63}, {"member": "O", "note": "In HSE06, r²SCAN, TASK and LAK it mixes so much with the band that its mass is rough.", "r²SCAN": 0.38}, {"member": "Si", "note": "It lowers its site's symmetry to the point group 3m. Another site or form lies close, and the other methods might prefer it. In HSE06, r²SCAN, TASK and LAK it has a moment. In HSE06, r²SCAN, TASK and LAK other states lie between the host's edges, so the cell's own gap is narrower.", "r²SCAN": 4.16}, {"member": "S", "r²SCAN": 3.3}, {"member": "Ge", "note": "It lowers its site's symmetry to the point group 3m. Another site or form lies close, and the other methods might prefer it. In HSE06, r²SCAN, TASK and LAK it has a moment. In HSE06, r²SCAN, TASK and LAK other states lie between the host's edges, so the cell's own gap is narrower.", "r²SCAN": 4.59}, {"member": "Se", "note": "In HSE06, r²SCAN, TASK and LAK its effect on the Fermi level is uncertain.", "r²SCAN": 4.56}]}, {"quantity": "the Fermi level's depth into the conduction band, in eV", "methods_and_checks": ["Plane-wave PAW calculations in VASP 6.6.1 (our patched build) of ordered supercells with the undoped lattice, on r²SCAN's structures (with rVV10 in a layered host), with no spin–orbit coupling. Our own script unfolds their bands onto the host's. The rise of the absorption edge, or of the Fermi level over the valence edge, missed our check: for 10 donors in oxides and GaN, HSE06's was always above the measured one, by a median of 0.24 eV, or 82%, and the meta-GGAs' by 0.23 to 0.29 eV. It had the right order in 39 of the 41 pairs of one lab's samples that differ by over 0.05 eV. Between two shapes of cell, for 120 donors and acceptors in r²SCAN, the dopant's effect on the Fermi level differed by a median of 0.006 eV (2% of its depth), and for one in ten by over 0.04 eV (9%). Its effect on the mass differed by under 4% of the mass for nine in ten."], "members": [{"member": "O", "note": "In HSE06, r²SCAN, TASK and LAK it mixes so much with the band that its mass is rough."}, {"member": "S", "HSE06": 0.755, "r²SCAN": 0.704, "TASK": 0.748, "LAK": 0.676}, {"member": "Se", "note": "In HSE06, r²SCAN, TASK and LAK its effect on the Fermi level is uncertain.", "HSE06": 0.686, "r²SCAN": 0.648, "TASK": 0.68, "LAK": 0.611}], "agreement": {"margin": 0.03, "all methods": {"on_each_member's_sign": {"agree": 2, "disagree": 0}, "on_each_pair's_order": {"agree": 1, "disagree": 0}}, "r²SCAN against HSE06": {"on_each_member's_sign": {"agree": 2, "disagree": 0}, "on_each_pair's_order": {"agree": 1, "disagree": 0}, "mean_difference": -0.0445, "mean_absolute_difference_as_percent_of_the_mean_size": 6.2, "mean_absolute_difference_in_changes_between_members_as_percent_of_their_mean_size": 18.8}, "TASK against HSE06": {"on_each_member's_sign": {"agree": 2, "disagree": 0}, "on_each_pair's_order": {"agree": 1, "disagree": 0}, "mean_difference": -0.0065, "mean_absolute_difference_as_percent_of_the_mean_size": 0.9, "mean_absolute_difference_in_changes_between_members_as_percent_of_their_mean_size": 1.4}, "LAK against HSE06": {"on_each_member's_sign": {"agree": 2, "disagree": 0}, "on_each_pair's_order": {"agree": 1, "disagree": 0}, "mean_difference": -0.077, "mean_absolute_difference_as_percent_of_the_mean_size": 10.7, "mean_absolute_difference_in_changes_between_members_as_percent_of_their_mean_size": 5.8}}}, {"quantity": "the electrons' optical mass, in free electron masses", "methods_and_checks": ["Plane-wave PAW calculations in VASP 6.6.1 (our patched build) of ordered supercells with the undoped lattice, on r²SCAN's structures (with rVV10 in a layered host), with no spin–orbit coupling. Our own script unfolds their bands onto the host's. The masses missed our check against measured plasma energies: for 10 pairs of host and dopant, HSE06's median error was 32%, and the meta-GGAs' 19 to 34%. In HSE06, Mo in In₂O₃ got no mass, and counts as a miss. P in Ge was within 1%, Sn in In₂O₃ about 10% too light, C in GaAs 45% too heavy, and Nb in SrTiO₃ 65% too light. Two labs' masses for Al in ZnO themselves differ by a factor of 1.8. Between two shapes of cell, for 120 donors and acceptors in r²SCAN, the dopant's effect on the Fermi level differed by a median of 0.006 eV (2% of its depth), and for one in ten by over 0.04 eV (9%). Its effect on the mass differed by under 4% of the mass for nine in ten."], "members": [{"member": "O", "note": "In HSE06, r²SCAN, TASK and LAK it mixes so much with the band that its mass is rough.", "HSE06": 0.433, "r²SCAN": 0.463, "TASK": 0.432, "LAK": 0.47}, {"member": "S", "HSE06": 0.434, "r²SCAN": 0.461, "TASK": 0.438, "LAK": 0.475}, {"member": "Se", "note": "In HSE06, r²SCAN, TASK and LAK its effect on the Fermi level is uncertain.", "HSE06": 0.424, "r²SCAN": 0.449, "TASK": 0.425, "LAK": 0.457}], "agreement": {"margin": 0.03, "all methods": {"on_each_member's_sign": {"agree": 3, "disagree": 0}, "on_each_pair's_order": {"agree": 0, "disagree": 0, "too_close_to_tell": 3}}, "r²SCAN against HSE06": {"on_each_member's_sign": {"agree": 3, "disagree": 0}, "on_each_pair's_order": {"agree": 0, "disagree": 0, "too_close_to_tell": 3}, "mean_difference": 0.0273, "mean_absolute_difference_as_percent_of_the_mean_size": 6.4, "mean_absolute_difference_in_changes_between_members_as_percent_of_their_mean_size": null}, "TASK against HSE06": {"on_each_member's_sign": {"agree": 3, "disagree": 0}, "on_each_pair's_order": {"agree": 0, "disagree": 0, "too_close_to_tell": 3}, "mean_difference": 0.00133, "mean_absolute_difference_as_percent_of_the_mean_size": 0.5, "mean_absolute_difference_in_changes_between_members_as_percent_of_their_mean_size": null}, "LAK against HSE06": {"on_each_member's_sign": {"agree": 3, "disagree": 0}, "on_each_pair's_order": {"agree": 0, "disagree": 0, "too_close_to_tell": 3}, "mean_difference": 0.037, "mean_absolute_difference_as_percent_of_the_mean_size": 8.6, "mean_absolute_difference_in_changes_between_members_as_percent_of_their_mean_size": null}}}, {"quantity": "the electrons' optical mass over that of the undoped host's rigid bands with as many, less one, in %", "methods_and_checks": ["Plane-wave PAW calculations in VASP 6.6.1 (our patched build) of ordered supercells with the undoped lattice, on r²SCAN's structures (with rVV10 in a layered host), with no spin–orbit coupling. Our own script unfolds their bands onto the host's. Between two shapes of cell, for 120 donors and acceptors in r²SCAN, the dopant's effect on the Fermi level differed by a median of 0.006 eV (2% of its depth), and for one in ten by over 0.04 eV (9%). Its effect on the mass differed by under 4% of the mass for nine in ten."], "members": [{"member": "O", "note": "In HSE06, r²SCAN, TASK and LAK it mixes so much with the band that its mass is rough.", "HSE06": 1.0, "r²SCAN": 5.0, "TASK": 3.0, "LAK": 5.0}, {"member": "S", "HSE06": 1.0, "r²SCAN": 4.0, "TASK": 4.0, "LAK": 6.0}, {"member": "Se", "note": "In HSE06, r²SCAN, TASK and LAK its effect on the Fermi level is uncertain.", "HSE06": -2.0, "r²SCAN": 2.0, "TASK": 1.0, "LAK": 2.0}], "agreement": {"margin": 8.0, "all methods": {"on_each_member's_sign": {"agree": 0, "disagree": 0, "too_close_to_tell": 3}, "on_each_pair's_order": {"agree": 0, "disagree": 0, "too_close_to_tell": 3}}, "r²SCAN against HSE06": {"on_each_member's_sign": {"agree": 0, "disagree": 0, "too_close_to_tell": 3}, "on_each_pair's_order": {"agree": 0, "disagree": 0, "too_close_to_tell": 3}, "mean_difference": 3.67, "mean_absolute_difference_as_percent_of_the_mean_size": null, "mean_absolute_difference_in_changes_between_members_as_percent_of_their_mean_size": null}, "TASK against HSE06": {"on_each_member's_sign": {"agree": 0, "disagree": 0, "too_close_to_tell": 3}, "on_each_pair's_order": {"agree": 0, "disagree": 0, "too_close_to_tell": 3}, "mean_difference": 2.67, "mean_absolute_difference_as_percent_of_the_mean_size": null, "mean_absolute_difference_in_changes_between_members_as_percent_of_their_mean_size": null}, "LAK against HSE06": {"on_each_member's_sign": {"agree": 0, "disagree": 0, "too_close_to_tell": 3}, "on_each_pair's_order": {"agree": 0, "disagree": 0, "too_close_to_tell": 3}, "mean_difference": 4.33, "mean_absolute_difference_as_percent_of_the_mean_size": null, "mean_absolute_difference_in_changes_between_members_as_percent_of_their_mean_size": null}}}, {"quantity": "the scattering potential for electrons, in eV Å³", "methods_and_checks": ["Plane-wave PAW calculations in VASP 6.6.1 (our patched build) of ordered supercells with the undoped lattice, on r²SCAN's structures (with rVV10 in a layered host), with no spin–orbit coupling. Our own script unfolds their bands onto the host's. The array folds host states near the conduction edge onto each other, and the dopant's self-consistent potential mixes them. The scattering potential is the root-mean-square matrix element between those that first become nearly level, about 0.00 eV from the edge and 1.74 Å⁻¹ apart, times the cell's volume. Where a second band is nearly level at the same wavevector, the mean includes the element with it too, which may be zero by symmetry. In the Born approximation the rate of scattering between them goes as its square. It isn't a mobility, and says nothing of scattering between other states. It's left out where the dopant mixes them strongly with further levels. It hasn't been checked against measurements."], "members": [{"member": "O", "note": "In HSE06, r²SCAN, TASK and LAK it mixes so much with the band that its mass is rough.", "HSE06": 110.0, "r²SCAN": 87.0, "TASK": 91.0, "LAK": 96.0}, {"member": "S", "HSE06": 13.0, "r²SCAN": 10.0, "TASK": 9.0, "LAK": 11.0}, {"member": "Se", "note": "In HSE06, r²SCAN, TASK and LAK its effect on the Fermi level is uncertain.", "HSE06": 58.0, "r²SCAN": 51.0, "TASK": 57.0, "LAK": 56.0}], "agreement": {"margin": 10.0, "all methods": {"on_each_member's_sign": {"agree": 2, "disagree": 0, "too_close_to_tell": 1}, "on_each_pair's_order": {"agree": 3, "disagree": 0}}, "r²SCAN against HSE06": {"on_each_member's_sign": {"agree": 2, "disagree": 0, "too_close_to_tell": 1}, "on_each_pair's_order": {"agree": 3, "disagree": 0}, "mean_difference": -11.0, "mean_absolute_difference_as_percent_of_the_mean_size": 18.2, "mean_absolute_difference_in_changes_between_members_as_percent_of_their_mean_size": 20.6}, "TASK against HSE06": {"on_each_member's_sign": {"agree": 2, "disagree": 0, "too_close_to_tell": 1}, "on_each_pair's_order": {"agree": 3, "disagree": 0}, "mean_difference": -8.0, "mean_absolute_difference_as_percent_of_the_mean_size": 13.3, "mean_absolute_difference_in_changes_between_members_as_percent_of_their_mean_size": 18.6}, "LAK against HSE06": {"on_each_member's_sign": {"agree": 3, "disagree": 0}, "on_each_pair's_order": {"agree": 3, "disagree": 0}, "mean_difference": -6.0, "mean_absolute_difference_as_percent_of_the_mean_size": 9.9, "mean_absolute_difference_in_changes_between_members_as_percent_of_their_mean_size": 12.4}}}]}